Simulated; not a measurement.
{"material": "AgMg(110) on RhSi(001) (FeSi structure)", "family": "metal films on silicides and a germanide", "design": {"metal": "AgMg(110)", "substrate": "RhSi(001)"}, "interface": "AgMg(110) on RhSi(001) (FeSi structure)", "metal_structure": "caesium chloride", "model": "A clean film on a clean face, at 0 K. It is strained to a common cell with at least six of its atoms to a layer, and never to a smaller one or a multiple of that, even where the two lattices match, so it usually meets the face at many different sites. The work of adhesion is the work to part them, or twice the metal's surface energy if that is less. The contact angle follows from it by the Young–Dupré equation.", "method": "r²SCAN+rVV10 with PAW at 450 eV, in the DFT code. The learned potential PET-MAD searched for the face's reconstruction and the film's placing, and DFT relaxed the lowest that it found, with the ceramic's lower half held and the film's outer layers rigid. There is no dipole correction. Each material's crystal and surface energy, and an insulator's band edges, were calculated once beforehand, and aren't among this design's timed runs.", "check_against_measurements": {"summary": "No measurement of wetting was found for these crystals, so the values are unchecked. On insulating oxides and halides, the same method's changes were 0.73 J/m² off, against 0.84 for predicting none.", "properties": {}}, "warnings": ["The film is perfectly ordered, and none of its elements is let gather at a face. Its contact angle is only formal."], "work_of_adhesion_J_per_m2": 2.18, "work_to_part_J_per_m2": 2.28, "work_to_part_before_sides_relax_J_per_m2": 2.44, "work_to_part_by_PET_MAD_J_per_m2": 2.13, "given_back_as_sides_relax_J_per_m2": {"film": 0.1, "ceramic": 0.07}, "contact_angle_degrees": 0, "metal_surface_energy_J_per_m2": 1.09, "ceramic_surface_energy_mean_of_both_faces_J_per_m2": 1.84, "first_layer_above_highest_ceramic_atom_angstrom": 2.11, "first_layer_to_nearest_ceramic_atom": {"Ag–Rh": {"least_angstrom": 2.69, "mean_angstrom": 2.85, "film_atoms": 7, "film_atoms_near_the_least": 6, "near_means_within_angstrom": 0.35}, "Ag–Si": {"least_angstrom": 2.48, "mean_angstrom": 2.78, "film_atoms": 7, "film_atoms_near_the_least": 5, "near_means_within_angstrom": 0.35}, "Mg–Rh": {"least_angstrom": 2.73, "mean_angstrom": 2.79, "film_atoms": 7, "film_atoms_near_the_least": 7, "near_means_within_angstrom": 0.35}, "Mg–Si": {"least_angstrom": 2.8, "mean_angstrom": 2.88, "film_atoms": 7, "film_atoms_near_the_least": 7, "near_means_within_angstrom": 0.35}}, "in_the_top_angstrom_of_a_cell_of_the_bare_face": "2 Rh and 2 Si", "area_angstrom2": 109.2, "film_principal_strains": [0.0152, 0.005], "angle_as_laid_between_film_shortest_in_plane_bond_and_face_shortest_repeat_degrees": 35.5, "k_mesh": [5, 1, 1], "crystals": ["RhSi is indexed in P213, with a = 4.672 Å, as DFT relaxed it. It started from the Materials Project's entry mp-1483, which PET-MAD relaxed first.", "AgMg is indexed in Pm-3m, with a = 3.288 Å, as DFT relaxed it. It started from the Crystallography Open Database's entry 1509456, which PET-MAD relaxed first."], "structure_relaxed_by_PET_MAD": {"cell_angstrom": [[4.672, 0.0, 0.0], [0.0, 23.362, 0.0], [0.0, 0.0, 27.94]], "elements": ["Rh", "Rh", "Rh", "Rh", "Rh", "Si", "Si", "Si", "Si", "Si", "Si", "Si", "Si", "Si", "Si", "Rh", "Rh", "Rh", "Rh", "Rh", "Rh", "Rh", "Rh", "Rh", "Rh", "Si", "Si", "Si", "Si", "Si", "Si", "Si", "Si", "Si", "Si", "Rh", "Rh", "Rh", "Rh", "Rh", "Rh", "Rh", "Rh", "Rh", "Rh", "Si", "Si", "Si", "Si", "Si", "Si", "Si", "Si", "Si", "Si", "Rh", "Rh", "Rh", "Rh", "Rh", "Rh", "Rh", "Rh", "Rh", "Rh", "Si", "Si", "Si", "Si", "Si", "Si", "Si", "Si", "Si", "Si", "Rh", "Rh", "Rh", "Rh", "Rh", "Mg", "Mg", "Mg", "Mg", "Mg", "Mg", "Mg", "Ag", "Ag", "Ag", "Ag", "Ag", "Ag", "Ag", "Mg", "Mg", "Mg", "Mg", "Mg", "Mg", "Mg", "Ag", "Ag", "Ag", "Ag", "Ag", "Ag", "Ag", "Mg", "Mg", "Mg", "Mg", "Mg", "Mg", "Mg", "Ag", "Ag", "Ag", "Ag", "Ag", "Ag", "Ag", "Mg", "Mg", "Mg", "Mg", "Mg", "Mg", "Mg", "Ag", "Ag", "Ag", "Ag", "Ag", "Ag", "Ag"], "positions_angstrom": [[0.8, 0.719, 5.5], [0.8, 5.392, 5.5], [0.8, 10.064, 5.5], [0.8, 14.736, 5.5], [0.8, 19.409, 5.5], [1.581, 2.99, 5.532], [1.581, 7.663, 5.532], [1.581, 12.335, 5.532], [1.581, 17.008, 5.532], [1.581, 21.68, 5.532], [3.127, 0.755, 6.176], [3.127, 5.428, 6.176], [3.127, 10.1, 6.176], [3.127, 14.773, 6.176], [3.127, 19.445, 6.176], [3.933, 3.064, 6.316], [3.933, 7.736, 6.316], [3.933, 12.408, 6.316], [3.933, 17.081, 6.316], [3.933, 21.753, 6.316], [1.633, 3.95, 7.76], [1.633, 8.623, 7.76], [1.633, 13.295, 7.76], [1.633, 17.968, 7.76], [1.633, 22.64, 7.76], [0.742, 1.603, 7.733], [0.742, 6.275, 7.733], [0.742, 10.948, 7.733], [0.742, 15.62, 7.733], [0.742, 20.292, 7.733], [3.935, 3.935, 8.598], [3.935, 8.608, 8.598], [3.935, 13.28, 8.598], [3.935, 17.952, 8.598], [3.935, 22.625, 8.598], [3.05, 1.622, 8.622], [3.05, 6.295, 8.622], [3.05, 10.967, 8.622], [3.05, 15.64, 8.622], [3.05, 20.312, 8.622], [0.701, 0.736, 10.058], [0.707, 5.404, 10.05], [0.714, 10.081, 10.055], [0.7, 14.749, 10.055], [0.711, 19.424, 10.055], [1.593, 3.081, 10.079], [1.61, 7.755, 10.076], [1.595, 12.43, 10.076], [1.598, 17.096, 10.081], [1.599, 21.778, 10.078], [3.054, 0.757, 10.948], [3.07, 5.43, 10.961], [3.07, 10.102, 10.948], [3.057, 14.766, 10.95], [3.07, 19.447, 10.96], [3.952, 3.073, 10.959], [3.973, 7.74, 10.942], [3.953, 12.409, 10.969], [3.959, 17.084, 10.948], [3.956, 21.76, 10.961], [1.595, 4.009, 12.392], [1.625, 8.657, 12.386], [1.592, 13.336, 12.396], [1.603, 18.009, 12.392], [1.594, 22.683, 12.399], [0.722, 1.633, 12.5], [0.766, 6.287, 12.449], [0.779, 10.974, 12.44], [0.723, 15.623, 12.508], [0.787, 20.314, 12.425], [3.911, 4.011, 13.298], [3.997, 8.692, 13.178], [3.91, 13.337, 13.298], [3.948, 18.028, 13.227], [3.936, 22.71, 13.231], [3.048, 1.648, 13.265], [3.116, 6.366, 13.284], [3.112, 10.951, 13.294], [3.06, 15.678, 13.262], [3.13, 20.341, 13.302], [5.984, 17.01, 15.126], [5.822, 20.392, 15.203], [5.992, 23.754, 15.13], [6.112, 26.978, 15.126], [5.802, 30.397, 15.154], [5.813, 33.734, 15.17], [6.119, 37.167, 15.116], [3.542, 18.734, 15.655], [3.551, 22.034, 15.662], [3.752, 25.458, 15.83], [3.674, 28.606, 15.725], [3.422, 32.062, 15.598], [3.692, 35.536, 15.72], [3.746, 38.684, 15.837], [3.614, 17.079, 17.883], [3.598, 20.385, 17.88], [3.618, 23.696, 17.88], [3.621, 27.076, 17.953], [3.59, 30.404, 17.844], [3.592, 33.732, 17.84], [3.624, 37.06, 17.953], [5.929, 18.709, 17.586], [5.936, 22.067, 17.592], [5.978, 25.387, 17.676], [5.948, 28.715, 17.605], [5.902, 32.068, 17.572], [5.958, 35.426, 17.607], [5.975, 38.745, 17.675], [5.932, 17.049, 20.115], [5.932, 20.387, 20.115], [5.932, 23.724, 20.115], [5.932, 27.062, 20.115], [5.932, 30.399, 20.115], [5.932, 33.737, 20.115], [5.932, 37.074, 20.115], [3.596, 18.718, 20.115], [3.596, 22.055, 20.115], [3.596, 25.393, 20.115], [3.596, 28.73, 20.115], [3.596, 32.068, 20.115], [3.596, 35.405, 20.115], [3.596, 38.743, 20.115], [3.596, 17.049, 22.44], [3.596, 20.387, 22.44], [3.596, 23.724, 22.44], [3.596, 27.062, 22.44], [3.596, 30.399, 22.44], [3.596, 33.737, 22.44], [3.596, 37.074, 22.44], [5.932, 18.718, 22.44], [5.932, 22.055, 22.44], [5.932, 25.393, 22.44], [5.932, 28.73, 22.44], [5.932, 32.068, 22.44], [5.932, 35.405, 22.44], [5.932, 38.743, 22.44]]}, "structure_relaxed_by_DFT": {"cell_angstrom": [[4.672, 0.0, 0.0], [0.0, 23.362, 0.0], [0.0, 0.0, 27.94]], "elements": ["Rh", "Rh", "Rh", "Rh", "Rh", "Si", "Si", "Si", "Si", "Si", "Si", "Si", "Si", "Si", "Si", "Rh", "Rh", "Rh", "Rh", "Rh", "Rh", "Rh", "Rh", "Rh", "Rh", "Si", "Si", "Si", "Si", "Si", "Si", "Si", "Si", "Si", "Si", "Rh", "Rh", "Rh", "Rh", "Rh", "Rh", "Rh", "Rh", "Rh", "Rh", "Si", "Si", "Si", "Si", "Si", "Si", "Si", "Si", "Si", "Si", "Rh", "Rh", "Rh", "Rh", "Rh", "Rh", "Rh", "Rh", "Rh", "Rh", "Si", "Si", "Si", "Si", "Si", "Si", "Si", "Si", "Si", "Si", "Rh", "Rh", "Rh", "Rh", "Rh", "Mg", "Mg", "Mg", "Mg", "Mg", "Mg", "Mg", "Ag", "Ag", "Ag", "Ag", "Ag", "Ag", "Ag", "Mg", "Mg", "Mg", "Mg", "Mg", "Mg", "Mg", "Ag", "Ag", "Ag", "Ag", "Ag", "Ag", "Ag", "Mg", "Mg", "Mg", "Mg", "Mg", "Mg", "Mg", "Ag", "Ag", "Ag", "Ag", "Ag", "Ag", "Ag", "Mg", "Mg", "Mg", "Mg", "Mg", "Mg", "Mg", "Ag", "Ag", "Ag", "Ag", "Ag", "Ag", "Ag"], "positions_angstrom": [[0.8, 0.719, 5.5], [0.8, 5.392, 5.5], [0.8, 10.064, 5.5], [0.8, 14.736, 5.5], [0.8, 19.409, 5.5], [1.581, 2.99, 5.532], [1.581, 7.663, 5.532], [1.581, 12.335, 5.532], [1.581, 17.008, 5.532], [1.581, 21.68, 5.532], [3.127, 0.755, 6.176], [3.127, 5.428, 6.176], [3.127, 10.1, 6.176], [3.127, 14.773, 6.176], [3.127, 19.445, 6.176], [3.933, 3.064, 6.316], [3.933, 7.736, 6.316], [3.933, 12.408, 6.316], [3.933, 17.081, 6.316], [3.933, 21.753, 6.316], [1.633, 3.95, 7.76], [1.633, 8.623, 7.76], [1.633, 13.295, 7.76], [1.633, 17.968, 7.76], [1.633, 22.64, 7.76], [0.742, 1.603, 7.733], [0.742, 6.275, 7.733], [0.742, 10.948, 7.733], [0.742, 15.62, 7.733], [0.742, 20.292, 7.733], [3.935, 3.935, 8.598], [3.935, 8.608, 8.598], [3.935, 13.28, 8.598], [3.935, 17.952, 8.598], [3.935, 22.625, 8.598], [3.05, 1.622, 8.622], [3.05, 6.295, 8.622], [3.05, 10.967, 8.622], [3.05, 15.64, 8.622], [3.05, 20.312, 8.622], [0.7, 0.738, 10.065], [0.708, 5.41, 10.053], [0.714, 10.087, 10.061], [0.7, 14.749, 10.061], [0.71, 19.431, 10.06], [1.598, 3.08, 10.094], [1.608, 7.752, 10.089], [1.597, 12.425, 10.091], [1.599, 17.094, 10.096], [1.596, 21.773, 10.097], [3.055, 0.756, 10.94], [3.085, 5.434, 10.954], [3.075, 10.101, 10.944], [3.064, 14.764, 10.94], [3.08, 19.447, 10.957], [3.957, 3.071, 10.951], [3.971, 7.739, 10.926], [3.952, 12.405, 10.97], [3.96, 17.08, 10.934], [3.952, 21.758, 10.961], [1.62, 4.027, 12.362], [1.637, 8.661, 12.365], [1.616, 13.338, 12.377], [1.617, 18.022, 12.365], [1.609, 22.689, 12.389], [0.717, 1.638, 12.495], [0.769, 6.283, 12.45], [0.786, 10.976, 12.441], [0.712, 15.613, 12.505], [0.788, 20.313, 12.433], [3.932, 4.023, 13.257], [4.003, 8.702, 13.145], [3.924, 13.361, 13.271], [3.951, 18.022, 13.19], [3.936, 22.744, 13.211], [3.038, 1.677, 13.225], [3.126, 6.386, 13.264], [3.119, 10.962, 13.28], [3.047, 15.691, 13.221], [3.14, 20.357, 13.291], [6.013, 17.025, 15.087], [5.864, 20.396, 15.201], [6.043, 23.734, 15.107], [6.124, 26.936, 15.078], [5.816, 30.399, 15.139], [5.829, 33.756, 15.166], [6.137, 37.187, 15.081], [3.583, 18.712, 15.618], [3.604, 22.048, 15.644], [3.764, 25.4, 15.803], [3.674, 28.573, 15.674], [3.428, 32.08, 15.555], [3.704, 35.574, 15.691], [3.756, 38.728, 15.796], [3.628, 17.089, 17.849], [3.618, 20.377, 17.831], [3.632, 23.684, 17.862], [3.624, 27.066, 17.905], [3.599, 30.403, 17.769], [3.603, 33.734, 17.785], [3.625, 37.079, 17.914], [5.958, 18.703, 17.537], [5.968, 22.063, 17.554], [5.979, 25.384, 17.611], [5.955, 28.695, 17.532], [5.925, 32.066, 17.535], [5.965, 35.444, 17.556], [5.974, 38.756, 17.605], [5.937, 17.05, 20.075], [5.937, 20.388, 20.075], [5.937, 23.725, 20.075], [5.937, 27.062, 20.075], [5.937, 30.4, 20.075], [5.937, 33.737, 20.075], [5.937, 37.075, 20.075], [3.6, 18.719, 20.075], [3.6, 22.056, 20.075], [3.6, 25.394, 20.075], [3.6, 28.731, 20.075], [3.6, 32.069, 20.075], [3.6, 35.406, 20.075], [3.6, 38.744, 20.075], [3.6, 17.05, 22.4], [3.6, 20.388, 22.4], [3.6, 23.725, 22.4], [3.6, 27.062, 22.4], [3.6, 30.4, 22.4], [3.6, 33.737, 22.4], [3.6, 37.075, 22.4], [5.937, 18.719, 22.4], [5.937, 22.056, 22.4], [5.937, 25.394, 22.4], [5.937, 28.731, 22.4], [5.937, 32.069, 22.4], [5.937, 35.406, 22.4], [5.937, 38.744, 22.4]]}, "work_of_adhesion_is_capped": "The calculated work to part is larger than the metal's own work of cohesion, so the work of adhesion is the latter. The work to part is the interface's, and a margin of under about 0.1 J/m² doesn't settle which would break first.", "run_times": ["search of a film's placings with PET-MAD (136 atoms): 91 s on 16 vCPUs (AMD EPYC).", "r²SCAN+rVV10 relaxation of a slab, 5 runs (56 to 136 atoms): 47 to 226 s each on 16 vCPUs (AMD EPYC, Intel Xeon)."]}